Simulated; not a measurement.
{"formula": "Co6Al5Ge", "space_group": "Cmmm", "property": "Bader charges", "method": {"name": "r²SCAN, with Bader's analysis of the density", "program": "our DFT code", "known_error": "In our tests on over 100 crystals, our DFT code's and VASP's mean charges of an element differed by 0.01 e in the median, and by about 0.3 e at most, in perchlorates, where our DFT code's match a calculation with all the electrons."}, "notes": ["Sites are numbered by element in the order of the structure's list, and are given only where an element's atoms differ by 0.05 e or more.", "A Bader charge is not an oxidation state: in a salt it's usually smaller, and in an alloy it also counts how the atoms share the space.", "Our own script averages the atoms' charges, and gives any maximum of the density on a bond between two like atoms of a non-metal or metalloid to those atoms.", "Electrons between the atoms, as in an electride, count as an atom's unless the density has a maximum there.", "The remaining notes are on the crystal's structure and ground state.", "r²SCAN puts the magnetic metals Cr, Fe and Co too low in energy beside many of their compounds, so one that has been made can seem unstable, most of all where that element is among its competing phases.", "r²SCAN can give a metal moments that are too large, or that the real one lacks, and can choose the wrong order."], "caution": "The crystal's structure or ground state is in some doubt; see the notes after the results.", "structure": {"cell": {"a": 3.999, "b": 12, "c": 5.723}, "sites": [["Co", "4k", 0, 0, 0.2547], ["Co", "8n", 0, 0.3354, 0.2516], ["Al", "2b", 0.5, 0, 0], ["Al", "4i", 0, 0.1671, 0], ["Al", "4j", 0, 0.1699, 0.5], ["Ge", "2c", 0.5, 0, 0.5]], "relaxed_in": "r²SCAN", "starting_structure": "a calculated one from the Alexandria database"}, "values": {"mean_charges_e": {"Co": -1.66, "Al": 2.02, "Ge": -0.15}, "charges_of_unlike_sites_e": {"Co1": -1.41, "Co2": -1.78}, "mean_basin_volumes_Å3": {"Co": 16.5, "Al": 5.0, "Ge": 13.3}}, "ground_state": {"method": "r²SCAN", "program": "our DFT code", "energy_above_hull_meV_per_atom": 9, "magnetic_order": "antiferromagnetic"}, "notes_on_the_results": {"notes": ["The remaining notes are on the crystal's structure and ground state.", "In its magnetic order, a distortion strains the crystal by up to 1.3%, which is averaged out in the structure that is given."]}, "run_times": {"this_property": ["Our DFT code, r²SCAN single point with Bader charges (24 atoms, 336 k-points, spin-polarised): 83 s on 16 vCPUs (AMD EPYC)."]}}